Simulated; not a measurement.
{"formula": "Cu3VSe2S2", "space_group": "Cmm2", "property": "phonon spectrum", "method": {"name": "harmonic phonons by finite displacements in r²SCAN", "program": "The DFT code for the forces and phonopy 4.13 for the interpolation, with our own scripts for the force constants and sums", "known_error": "In our tests of r²SCAN on insulators without moments, the highest optical frequency at Γ, without any longitudinal shift, was typically 1.3% from the measured one (91 crystals) and the entropy at 298 K 1.2% (62), with nine in ten within about 6 and 4%, but one soft polar mode was 30% too low."}, "notes": ["The force constants are from frozen waves at 6 distinct wavevectors, on a superlattice that is at least 10 Å across.", "The LO–TO splitting is from Born charges and ε∞ found by perturbation theory with r²SCAN.", "The optical frequencies at Γ are without the shift of the longitudinal modes.", "The sums over the modes are given whether or not the crystal survives to each temperature, and leave out anharmonicity and thermal expansion.", "An instability between the calculated wavevectors could be missed, as could a weak one to a uniform strain.", "The Debye temperature is that of a Debye spectrum with the same mean frequency, and can lie far from the usual one, which rests on the sound waves.", "The dispersion's lines are in the reciprocal axes of the conventional cell, and run from Γ up to the wave that doubles the primitive cell. A point with * is interpolated, which is least sure for the lowest branches, and can make a real mode imaginary. At ζ = 0 the longitudinal modes have their shift for that direction.", "Wavevectors q are in the reciprocal axes of the conventional cell.", "The remaining notes are on the crystal's structure and ground state.", "r²SCAN puts Cu's and Ag's filled d levels too high, so such a compound's gap is typically 0.6 to 1.1 eV too narrow, and can close."], "structure": {"cell": {"a": 7.615, "b": 7.886, "c": 5.475}, "sites": [["Cu", "2a", 0, 0, 0], ["Cu", "4c", 0.25, 0.25, 0.4821], ["V", "2a", 0, 0, 0.4928], ["Se", "4d", 0.2524, 0, 0.7372], ["S", "4e", 0, 0.2274, 0.258]], "relaxed_in": "r²SCAN", "starting_structure": "a calculated one from the Materials Project"}, "values": {"has_imaginary_modes": false, "highest_frequency_cm-1": 451, "optical_frequencies_at_gamma_cm-1": [81, 84, 88, 148, 154, 162, 166, 173, 187, 193, 195, 199, 201, 282, 287, 292, 300, 314, 368, 427, 440], "highest_longitudinal_frequency_at_gamma_cm-1": 448, "frequencies_at_zone_boundary_cm-1": {"q = (0, 0, 1/2)": [42, 45, 73, 86, 89, 90, 144, 145, 159, 166, 178, 187, 189, 196, 203, 205, 278, 282, 294, 300, 319, 368, 430, 440], "q = (1/2, 1/2, 0)": [44, 46, 78, 78, 89, 92, 148, 152, 153, 169, 171, 189, 190, 195, 201, 201, 283, 286, 296, 299, 311, 369, 427, 442], "q = (1, 0, 0)": [44, 73, 75, 82, 93, 101, 130, 148, 164, 168, 176, 187, 191, 198, 201, 202, 285, 290, 298, 298, 307, 370, 432, 445], "q = (1/2, 1/2, 1/2)": [45, 72, 79, 81, 95, 97, 128, 152, 161, 170, 174, 186, 194, 197, 204, 206, 281, 282, 297, 298, 316, 371, 430, 445], "q = (1, 0, 1/2)": [48, 50, 51, 98, 103, 111, 126, 128, 171, 176, 183, 185, 193, 198, 205, 207, 284, 291, 291, 302, 313, 375, 435, 451]}, "dispersion_cm-1": {"(ζ, 0, 0)": {"ζ = 0": [0, 0, 0, 82, 84, 88, 149, 154, 162, 168, 173, 187, 193, 195, 199, 201, 282, 287, 293, 300, 314, 371, 427, 440], "ζ = 1/4*": [22, 28, 42, 83, 84, 87, 150, 153, 159, 169, 173, 187, 193, 196, 198, 201, 282, 285, 296, 298, 313, 370, 427, 440], "ζ = 1/2*": [44, 50, 70, 82, 84, 89, 149, 151, 156, 170, 173, 187, 192, 197, 198, 200, 283, 285, 295, 300, 310, 369, 428, 441], "ζ = 3/4*": [51, 62, 77, 82, 92, 93, 139, 148, 162, 169, 175, 187, 192, 198, 200, 201, 284, 291, 292, 301, 308, 370, 431, 444], "ζ = 1": [44, 73, 75, 82, 93, 101, 130, 148, 164, 168, 176, 187, 191, 198, 201, 202, 285, 290, 298, 298, 307, 370, 432, 445]}, "(0, ζ, 0)": {"ζ = 0": [0, 0, 0, 82, 84, 88, 148, 154, 162, 166, 173, 187, 194, 195, 200, 201, 283, 287, 292, 300, 314, 368, 427, 448], "ζ = 1/4*": [23, 28, 41, 80, 83, 89, 146, 153, 162, 167, 174, 187, 193, 196, 199, 202, 282, 290, 292, 300, 314, 368, 427, 447], "ζ = 1/2*": [44, 49, 74, 74, 84, 90, 141, 151, 162, 167, 175, 188, 191, 196, 199, 203, 283, 291, 294, 299, 311, 369, 429, 445], "ζ = 3/4*": [51, 62, 73, 87, 88, 95, 134, 149, 163, 168, 176, 189, 190, 197, 200, 203, 285, 291, 297, 298, 308, 370, 431, 444], "ζ = 1": [44, 73, 75, 82, 93, 101, 130, 148, 164, 168, 176, 187, 191, 198, 201, 202, 285, 290, 298, 298, 307, 370, 432, 445]}, "(0, 0, ζ)": {"ζ = 0": [0, 0, 0, 82, 84, 88, 148, 154, 162, 166, 175, 187, 193, 195, 199, 201, 282, 287, 292, 300, 314, 368, 432, 440], "ζ = 1/8*": [15, 16, 32, 81, 85, 88, 148, 153, 162, 166, 176, 187, 192, 195, 200, 202, 282, 286, 292, 300, 315, 368, 432, 440], "ζ = 1/4*": [29, 30, 60, 78, 87, 87, 146, 151, 161, 166, 177, 187, 191, 196, 201, 203, 282, 283, 293, 300, 317, 368, 431, 440], "ζ = 3/8*": [39, 41, 75, 81, 86, 89, 145, 147, 160, 166, 178, 187, 190, 196, 203, 204, 280, 282, 294, 300, 318, 368, 430, 440], "ζ = 1/2": [42, 45, 73, 86, 89, 90, 144, 145, 159, 166, 178, 187, 189, 196, 203, 205, 278, 282, 294, 300, 319, 368, 430, 440]}}, "density_of_states": {"bin_width_cm-1": 25, "percent_of_modes": [0, 3, 9, 12, 1, 7, 12, 16, 7, 0, 0, 15, 5, 0, 4, 0, 0, 8, 0]}, "mean_frequency_cm-1": 205, "mean_frequency_by_element_cm-1": {"Cu": 144, "V": 310, "Se": 165, "S": 286}, "debye_temperature_of_the_mean_frequency_K": 394, "widest_gap_cm-1": 70, "branch_groups": [{"branches": 6, "range_cm-1": [0, 111], "kinetic_energy_percent": {"Cu": 57, "Se": 29, "S": 10}}, {"branches": 10, "range_cm-1": [126, 208], "kinetic_energy_percent": {"Cu": 50, "Se": 36}}, {"branches": 5, "range_cm-1": [278, 319], "kinetic_energy_percent": {"S": 73, "Cu": 11}}, {"branches": 1, "range_cm-1": [368, 375], "kinetic_energy_percent": {"V": 73, "Se": 18}}, {"branches": 2, "range_cm-1": [427, 451], "kinetic_energy_percent": {"S": 51, "V": 46}}], "zero_point_energy_meV_per_atom": 38.2, "vibrational_free_energy_meV_per_atom": {"50 K": 38, "100 K": 34, "200 K": 17, "298 K": -10, "600 K": -134, "1000 K": -358}, "vibrational_entropy_J_per_K_mol_atoms": {"50 K": 3.4, "100 K": 10.2, "200 K": 22.1, "298 K": 30.7, "600 K": 47.2, "1000 K": 59.8}, "isochoric_heat_capacity_J_per_K_mol_atoms": {"50 K": 6.2, "100 K": 13.6, "200 K": 20.3, "298 K": 22.6, "600 K": 24.3, "1000 K": 24.7}, "isochoric_specific_heat_at_298_K_J_per_g_K": 0.39, "mean_on_site_force_constant_N_per_m": {"Cu": 94, "V": 334, "Se": 154, "S": 173}, "rms_displacement_along_one_axis_at_298_K_Å": {"Cu": 0.113, "V": 0.08, "Se": 0.098, "S": 0.097}, "rms_displacement_along_one_axis_at_0_K_Å": {"Cu": 0.049, "V": 0.039, "Se": 0.042, "S": 0.049}, "rms_displacement_by_axis_at_298_K_Å": {"Cu": {"a": 0.112, "b": 0.115, "c": 0.114}, "V": {"a": 0.079, "b": 0.08, "c": 0.08}, "Se": {"a": 0.092, "b": 0.103, "c": 0.098}, "S": {"a": 0.1, "b": 0.093, "c": 0.098}}}, "ground_state": {"method": "r²SCAN", "program": "dft", "energy_above_hull_meV_per_atom": 0, "magnetic_order": "none"}, "notes_on_the_results": {"notes": ["The zone's boundary is listed only where a wave doubles the cell. The softest mode there has 41% of its kinetic energy on Cu and 42% on Se, and moves the atoms mostly along b."]}, "run_times": {"this_property": ["r²SCAN single point, 15 runs (8 atoms, 128 k-points): 18 to 40 s each on 4 vCPUs (AMD EPYC), summing to 8.6 min.", "r²SCAN single point, 49 runs (16 atoms): from 9 s to 22 s (both of those: 64 k-points) on 16 vCPUs (AMD EPYC), summing to 13 min.", "r²SCAN DFPT permittivity and Born charges with their ground state (8 atoms, 128 k-points, further k-points of its own for the field's response): 16 s on 16 vCPUs (AMD EPYC).", "phonopy, phonon spectrum and thermal properties from given force constants (8 atoms): 2 s on 4 vCPUs (AMD EPYC).", "phonopy, phonon density of states from given force constants (8 atoms): 2 s on 4 vCPUs (AMD EPYC).", "phonopy, phonon dispersion from given force constants (8 atoms): 2 s on 4 vCPUs (AMD EPYC).", "Together these used 4.1 vCPU-hours."]}}